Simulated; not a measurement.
{"formula": "Cu4AuGa", "space_group": "Pmmn", "property": "Bader charges", "method": {"name": "r²SCAN, with Bader's analysis of the density", "program": "our DFT code", "known_error": "In our tests on over 100 crystals, our DFT code's and VASP's mean charges of an element differed by 0.01 e in the median, and by about 0.3 e at most, in perchlorates, where our DFT code's match a calculation with all the electrons."}, "notes": ["Sites are numbered by element in the order of the structure's list, and are given only where an element's atoms differ by 0.05 e or more.", "A Bader charge is not an oxidation state: in a salt it's usually smaller, and in an alloy it also counts how the atoms share the space.", "Our own script averages the atoms' charges, and gives any maximum of the density on a bond between two like atoms of a non-metal or metalloid to those atoms.", "Electrons between the atoms, as in an electride, count as an atom's unless the density has a maximum there.", "The values leave out spin–orbit coupling."], "structure": {"origin_choice": 2, "cell": {"a": 3.676, "b": 7.95, "c": 5.346}, "sites": [["Cu", "4e", 0.25, 0.5746, 0.1185], ["Cu", "4e", 0.25, 0.5846, 0.6318], ["Au", "2a", 0.25, 0.25, 0.6314], ["Ga", "2a", 0.25, 0.25, 0.1257]], "relaxed_in": "r²SCAN", "starting_structure": "a calculated one from the Alexandria database"}, "values": {"mean_charges_e": {"Cu": 0.07, "Au": -0.67, "Ga": 0.37}, "charges_of_unlike_sites_e": {"Cu1": 0.05, "Cu2": 0.1}, "mean_basin_volumes_Å3": {"Cu": 11.8, "Au": 18.5, "Ga": 12.6}}, "ground_state": {"method": "r²SCAN", "program": "our DFT code", "energy_above_hull_meV_per_atom": 14, "magnetic_order": "none"}, "run_times": {"this_property": ["Our DFT code, r²SCAN single point with Bader charges (12 atoms, 560 k-points): 68 s on 4 vCPUs (AMD EPYC)."]}}